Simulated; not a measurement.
{"formula": "TiPd3", "space_group": "P6_3/mmc", "property": "Bader charges", "method": {"name": "r²SCAN, with Bader's analysis of the density", "program": "our DFT code", "known_error": "In our tests on over 100 crystals, our DFT code's and VASP's mean charges of an element differed by 0.01 e in the median, and by about 0.3 e at most, in perchlorates, where our DFT code's match a calculation with all the electrons."}, "notes": ["A Bader charge is not an oxidation state: in a salt it's usually smaller, and in an alloy it also counts how the atoms share the space.", "Our own script averages the atoms' charges, and gives any maximum of the density on a bond between two like atoms of a non-metal or metalloid to those atoms.", "Electrons between the atoms, as in an electride, count as an atom's unless the density has a maximum there."], "values": {"mean_charges_e": {"Ti": 1.59, "Pd": -0.53}, "mean_basin_volumes_Å3": {"Ti": 9.6, "Pd": 16.5}}, "structure": {"cell": {"a": 5.506, "c": 8.993}, "sites": [["Ti", "2a", 0, 0, 0], ["Ti", "2c", "1/3", "2/3", 0.25], ["Pd", "6g", 0.5, 0, 0], ["Pd", "6h", 0.8336, 0.6672, 0.25]], "relaxed_in": "r²SCAN", "starting_structure": "a calculated one from the Materials Project"}, "ground_state": {"method": "r²SCAN", "program": "our DFT code", "energy_above_hull_meV_per_atom": 0, "magnetic_order": "none"}, "run_times": {"this_property": ["Our DFT code, r²SCAN single point with Bader charges (16 atoms, 486 k-points): 96 s on 4 vCPUs (Intel Xeon)."]}}